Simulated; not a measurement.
{"formula": "NpB4", "space_group": "P4/mbm", "property": "a calculation that gave no result", "of": {"calculation": "small strains"}, "method": {"name": "small strains, for the crystal as relaxed in r²SCAN", "program": "The DFT code for the ground state"}, "notes": ["The remaining notes are on the crystal's structure and ground state.", "A partly filled 5f shell has several states in r²SCAN, and a calculation can end in one that is up to 0.1 eV per atom above the lowest, with another gap and another ranking of the magnetic orders. In our tests, r²SCAN's volumes for metals with moments on uranium, plutonium or americium ran from 6% too small to 15% too large.", "The ground state's moments on neptunium are the spins alone, without the orbital moments that spin–orbit coupling brings. The real moments on neptunium, and their order, may be quite different, and in many such metals they vanish.", "DFT can miss strong correlation in the 5f bands of neptunium, so the real states at the Fermi level may be quite different.", "r²SCAN can give a metal moments that are too large, or that the real one lacks, and can choose the wrong order."], "structure": {"cell": {"a": 7.129, "c": 4.056}, "sites": [["Np", "4g", 0.1831, 0.6831, 0], ["B", "4e", 0, 0, 0.2021], ["B", "4h", 0.4127, 0.9127, 0.5], ["B", "8j", 0.0397, 0.1759, 0.5]], "relaxed_in": "r²SCAN", "starting_structure": "a calculated one from the Materials Project"}, "ground_state": {"method": "r²SCAN", "program": "dft", "energy_above_hull_meV_per_atom": 0, "magnetic_order": "antiferromagnetic"}, "notes_on_the_results": {"notes": ["A strained cell's electrons did not reach self-consistency."]}, "run_times": {"this_calculation": ["r²SCAN relaxation in a fixed cell for the elastic constants, with its SCF unconverged, 4 runs (40 atoms, 900 k-points, spin-polarised): 7.3 to 16 min each on 32 vCPUs (AMD EPYC), summing to 44 min."]}}